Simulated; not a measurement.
{"formula": "CsRb2Cd2Cl7", "space_group": "I4/mmm", "property": "refractive index and optical absorption", "method": {"name": "r²SCAN+rVV10 by independent particles, moved to HSE06's gap, without excitons, local fields, phonons or spin–orbit coupling", "program": "dft", "known_error": "In our tests on 54 crystals with direct gaps over 1.2 eV, it missed the refractive index measured below the gap by 3% on average, while Abbe numbers were about a quarter too high, and absorption near the edge was often only half the measured."}, "notes": ["The onsets share the error of HSE06's gap. In our tests on 31 oxides and halides of Zn, Cd, Ga, In, Ge, Sn or Sb, HSE06's gap was nearly always narrower than the measured one, by 0.55 eV on average.", "The remaining notes are on the crystal's structure and ground state.", "The gap of a halide in r²SCAN+rVV10 is typically 25 to 35% too narrow, by our tests."], "values": {"refractive_index_at_long_wavelengths": 1.72, "electronic_permittivity": 2.94, "refractive_index_at_589_nm": 1.74, "refractive_index_at_589_nm_by_polarisation": {"across c": 1.74, "along c": 1.75}, "birefringence_at_long_wavelengths": 0.003, "birefringence_at_589_nm": 0.003, "abbe_number": 36, "onset_of_direct_absorption_at_1_per_μm_eV": 4.46, "onset_above_band_gap_eV": 0.56, "onset_of_direct_absorption_at_10_per_μm_eV": 5.98, "direct_absorption_at_589_nm_per_μm": 0, "efficiency_of_an_ideal_solar_cell_0.5_μm_thick_by_direct_absorption_percent": 0.0}, "structure": {"cell": {"a": 5.201, "c": 26.413}, "sites": [["Cs", "2a", 0, 0, 0], ["Rb", "4e", 0, 0, 0.1809], ["Cd", "4e", 0, 0, 0.3996], ["Cl", "2b", 0, 0, 0.5], ["Cl", "4e", 0, 0, 0.3026], ["Cl", "8g", 0, 0.5, 0.0972]], "relaxed_in": "r²SCAN+rVV10", "starting_structure": "a calculated one from the Alexandria database"}, "ground_state": {"method": "r²SCAN+rVV10", "program": "dft", "energy_above_hull_meV_per_atom": 7, "magnetic_order": "none"}, "notes_on_the_results": {"notes": ["Every transition is moved up by 0.77 eV, which makes the least direct gap 4.42 eV, as in HSE06. The band gap in HSE06 is 3.90 eV, and without phonons nothing is absorbed between the two.", "The transition across r²SCAN+rVV10's least direct gap, at Γ, is allowed: its Kane energy 2|p|²/m is 1.55 eV, as a mean over polarisations (2.3 across c and 0.00 along c). That is summed over the 2 transitions within about 0.03 eV of the lowest. Another strong transition lies only 0.12 eV higher, and isn't counted.", "The polarisations' onsets lie close together: their spread, from where one reaches 1 per μm to where all do, is 0.08 eV.", "Up to 11 eV, the mean ε₂, smoothed by 0.1 eV, has peaks of 2.5 at 8.1 eV and 3.8 at 10.5 eV."]}, "run_times": {"this_property": ["HSE06 single point with band energies (12 atoms, 25 k-points, bands at 4 k-points): 10 s on 16 vCPUs (AMD EPYC).", "r²SCAN+rVV10 single point with independent-particle optics (12 atoms, 64 k-points, 121 bands, k·p interpolation between the k-points): 94 s on 4 vCPUs (Intel Xeon).", "r²SCAN+rVV10 single point with independent-particle optics (12 atoms, 64 k-points, 1 k-point for the optics, 31 empty bands): 49 s on 4 vCPUs (Intel Xeon).", "Together these used 12 vCPU-minutes."]}}